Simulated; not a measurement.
{"fragment": "C2H4", "formula": "C2H4", "covered_by": "Al(CH3)*, 6 in the cell, or 6.4 a nm²", "face": "NiAl(110)", "about": "Part of a network of reactions for the thermal atomic layer deposition of NiAl on itself. The slab was cut from the crystal at rev-vdW-DF2's lattice (a = 2.881 Å), and is 6.2 Å thick, with its lowest 50% of atoms held and Al and Ni outermost. In rev-vdW-DF2 it had the lowest surface energy of 8 endings of 5 low-index faces that aren't polar, each in its smallest cell, at chemical potentials midway between those of the film's equilibria with its two neighbouring solids. In rev-vdW-DF2's tests of this slab with Cl, CO and an adatom, a finer k-mesh than the energies' moved an energy of adsorption by up to 0.02 eV (1.2%), a wider cell (where the site was the same) by 0.01 eV (1.1%), and more held layers by 0.04 eV (2.9%), where the percentages are of those energies' mean size.", "method": "Plane-wave PAW DFT in our DFT code. rev-vdW-DF2 made the structures and vibrations, from starts that learned potentials proposed, and r²SCAN+rVV10, optB88-vdW and RPBE are single points on those structures. optB88-vdW is close kin to rev-vdW-DF2, so their agreement shows little. RPBE has no dispersion, so it binds large fragments too weakly, to the slab and to each other. A star marks what is adsorbed. Energies are electronic, with no zero-point energy unless they say so. PET-MAD ran with D3 dispersion. The slab is Al32Ni32, with its lowest 32 atoms held, in a cell of 0.94 nm² by 27.5 Å, with a dipole correction. Its k-mesh is 2×2 shifted for structures and 3×3 for energies, which are extrapolated from a Gaussian smearing of 0.2 eV. Each energy had a search for lower electronic states. rev-vdW-DF2's also tested for a magnet, and the other methods have spin only where it found one. In a bond or a structure the slab's atoms are marked (s) and the layer's (l), and z is from the slab's highest atom under the layer alone. Atoms count as bonded within 1.22 times the sum of their covalent radii plus 0.1 Å, and hollows of different stacking aren't told apart. Wavenumbers are with the slab held still, so by the reduced mass the stretch of a bond to one of its atoms is too low, by up to about half where that atom is much the lighter. The layer is held still too, so the stretch of a heavy atom's bond to one of its light atoms can be several times too low. The layer's copies are spectators, and whatever the equation names is added to them. Every structure has that same count, which stay whole on the slab but are arranged anew, and its energy is taken against the layer alone, as its own search arranged it, which needn't be the lowest way. What is added can squeeze the spectators into the rest of a small cell, which can cost more than on a wide face at this coverage. Only a metal atom that is added, bare or in a complex, may bond to spectators, and not if one of its ligands is their like. Any other bond to one counts as another species, and so as another step. Whether such a layer would form, or last at a process's temperature, isn't tested here.", "the_layer_alone_in_rev-vdW-DF2": {"copies_by_their_bonds": {"Al to 2 Al and 2 Ni": 6}, "contacts_of_bonding_length_between_copies": {"Al–Al": 4}}, "known_errors": ["Against 9 binding energies of H, O and small molecules on Ru, Rh and Ir, derived from measurements, the mean absolute error was 0.33 eV (29% of the mean size) in rev-vdW-DF2, 0.49 (43%) in r²SCAN+rVV10, 0.33 (29%) in optB88-vdW and 0.29 (25%) in RPBE. In rev-vdW-DF2, all of them were too strong. RPBE's error is mostly that of NH₃ and two alkanes, which it binds too weakly or not at all. In rev-vdW-DF2, 7 differences between them of over 0.2 eV (0.61 on average) were 25% off, and 100% had the right sign. So rev-vdW-DF2 missed our pass mark (0.2 eV and 25%, with differences under 50% off and 85% right in sign). Trends between faces are barely tested. No measured case had a halogen, a precursor or a large ligand, or was on Mo or a compound.", "That check is of clean faces. Among spectators only two values were checked, water's binding among O on Ru and CO's barrier to burning among O on Rh (with 0.44 of a layer, against the measured 0.5), and the mean absolute error was 0.18 eV (20% of the mean size) in rev-vdW-DF2, 0.33 (37%) in r²SCAN+rVV10, 0.18 (21%) in optB88-vdW and 0.27 (30%) in RPBE. These are too few for a pass.", "A lower arrangement may exist. A fragment that is no step's reactant has seldom had such a start.", "Of 161 random states and tops on covered faces, a search twice as long from another seed found one lower by over 0.1 eV for 29 (18%), by 1.12 eV at most, and only a higher one for 25. It found one for 1 of the 2 that had none.", "In 14 random cases with no spin in the narrower cells, VASP's r²SCAN+rVV10 gave the saddles' heights over their two ends within 0.008 eV of this program's on average (1.0% of their mean size), and 0.04 eV at worst."], "search": "The learned potential PET-MAD relaxed 56 starts, and then 32 changes to the lowest. Some were set aside, as it bonded to a spectator (14 starts). Another learned potential relaxed the lowest again. DFT relaxed 5 of the proposed structures.", "reaction": "C2H4(g) → C2H4*", "its_energy_eV": {"covered": {"rev-vdW-DF2": -0.14, "r²SCAN+rVV10": -0.16, "optB88-vdW": -0.21, "RPBE": 0.06, "range": "0.27 eV, 189% of their mean size (0.07 eV without RPBE)", "signs": "differ, but only by RPBE's"}, "clean": {"rev-vdW-DF2": -0.49, "r²SCAN+rVV10": -0.65, "optB88-vdW": -0.44, "RPBE": 0.11}}, "rise_from_the_clean_face_eV": {"rev-vdW-DF2": 0.35, "r²SCAN+rVV10": 0.49, "optB88-vdW": 0.23, "RPBE": -0.04, "range": "0.53 eV, 191% of their mean size (0.26 eV without RPBE)", "signs": "differ, but only by RPBE's"}, "in_rev-vdW-DF2": {"bonded": "it lies clear of the slab", "bonded_on_the_clean_face": "C to 1 Ni (×2)", "bonds_to_the_slab_Å": "none, and the nearest contact is 6.72 Å", "own_bonds_Å": {"C1–H2": 1.09, "C1–H3": 1.09, "C1–C4": 1.33, "C4–H5": 1.09, "C4–H6": 1.09}, "bader_charge_e": 0.0, "bader_charges_e": {"C1": -0.04, "H2": 0.02, "H3": 0.02, "C4": -0.04, "H5": 0.02, "H6": 0.02}, "work_function_eV": {"the_layer_alone": 4.16, "with_it": 4.15}, "wavenumbers_cm-1": "30 39 49 70 86 116 807 937 942 1033 1203 1337 1425 1636 3037 3050 3108 3136", "to_the_nearest_spectators_Å": ["H5–H(l) 2.84", "C4–H(l) 3.01", "C1–H(l) 3.11"], "structure_Å": "C1 0.00 0.00 6.57; H2 -0.94 0.55 6.51; H3 0.91 0.60 6.52; C4 0.04 -1.33 6.70; H5 -0.88 -1.92 6.75; H6 0.98 -1.87 6.75; H(l) -2.23 -1.99 4.25; H(l) 1.63 -0.98 4.17; H(l) -0.17 1.34 3.77"}, "notes": ["C2H4* is bound differently on the clean face (C to 1 Ni (×2)), so the two faces' values are of unlike states."], "run_times": ["a search for a fragment's layers with the learned potential PET-MAD (119 atoms): 1,716 s on 16 vCPUs (AMD EPYC).", "anneals by molecular dynamics, and relaxations with a learned potential, and not DFT (94 atoms): 139 s on one shared H100.", "relaxations with a learned potential, and not DFT, 2 runs (94 to 100 atoms): 1 to 3 s each on one shared H100.", "rev-vdW-DF2 relaxation of a slab in our DFT code, 9 runs (94 to 100 atoms): 92 to 634 s each on 16 vCPUs (AMD EPYC, Intel Xeon).", "rev-vdW-DF2 single point on a slab in our DFT code, with a search for lower electronic states, 4 runs (94 to 100 atoms): 26 to 464 s each on 16 vCPUs (AMD EPYC, Intel Xeon).", "a search for a fragment's poses with the learned potential PET-MAD (70 atoms): 107 s on 16 vCPUs (AMD EPYC).", "a search for a fragment's poses among spectators with the learned potential PET-MAD (100 atoms): 323 s on 16 vCPUs (Intel Xeon).", "r²SCAN+rVV10 single point on a slab in our DFT code, with a search for lower electronic states, 2 runs (94 to 100 atoms): 107 to 260 s each on 16 vCPUs (AMD EPYC, Intel Xeon).", "optB88-vdW single point on a slab in our DFT code, with a search for lower electronic states, 2 runs (94 to 100 atoms): 35 to 130 s each on 16 vCPUs (AMD EPYC, Intel Xeon).", "RPBE single point on a slab in our DFT code, with a search for lower electronic states, 2 runs (94 to 100 atoms): 32 to 41 s each on 16 vCPUs (AMD EPYC).", "rev-vdW-DF2 force constants of an adsorbate by finite differences in our DFT code (100 atoms): 549 s on 16 vCPUs (AMD EPYC)."]}